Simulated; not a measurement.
{"formula": "AlVO4", "space_group": "P-1", "property": "point defect", "of": {"defect": "Cl on O's site", "site": ["O", "2i", 0.4778, 0.3818, 0.2852]}, "method": {"name": "HSE06 supercell at one k-point, with the atoms held where r²SCAN left them after a search in PBEsol, and corrected for its size", "program": "VASP 6.6.1, with our DFT code for the band gap and the permittivities, and pydefect 0.10.1 for the correction", "known_error": "Twenty donors' levels were 0.13 eV from measured ones on average, but the eight deeper than 0.1 eV were 0.3 off and the worst 1.2."}, "notes": ["The remaining notes are on the crystal's structure and ground state.", "In our tests on thirteen oxides of pentavalent V, the gap in r²SCAN was from 13% narrower than the measured one to 30% wider, and more often wider."], "caution": "Some of these results are doubtful; see the notes after them.", "structure": {"cell": {"a": 6.523, "b": 7.744, "c": 9.12, "alpha": 96.21, "beta": 107.21, "gamma": 101.43}, "sites": [["Al", "2i", 0.0372, 0.1926, 0.4924], ["Al", "2i", 0.2509, 0.8003, 0.0918], ["Al", "2i", 0.4609, 0.383, 0.7101], ["V", "2i", 0.0029, 0.4963, 0.7552], ["V", "2i", 0.196, 0.1002, 0.8438], ["V", "2i", 0.4831, 0.1997, 0.3751], ["O", "2i", 0.0426, 0.2007, 0.9255], ["O", "2i", 0.0492, 0.0233, 0.6427], ["O", "2i", 0.0492, 0.349, 0.3522], ["O", "2i", 0.1553, 0.3684, 0.6741], ["O", "2i", 0.1594, 0.5976, 0.9319], ["O", "2i", 0.2486, 0.6353, 0.2365], ["O", "2i", 0.2529, 0.7972, 0.5326], ["O", "2i", 0.2577, 0.935, 0.9342], ["O", "2i", 0.3546, 0.2267, 0.5239], ["O", "2i", 0.3582, 0.0093, 0.246], ["O", "2i", 0.4562, 0.2427, 0.8612], ["O", "2i", 0.4778, 0.3818, 0.2852]], "relaxed_in": "r²SCAN", "starting_structure": "a calculated one from the Materials Project"}, "values": {"stable_charges": null, "transition_levels": null}, "ground_state": {"method": "r²SCAN", "program": "our DFT code", "energy_above_hull_meV_per_atom": 0, "magnetic_order": "none"}, "notes_on_the_results": {"notes": ["Charges from +1 to −1 were calculated, in a supercell of 108 atoms whose images lie 10.7 Å apart. There, at one mean-value k-point, away from Γ, VASP relaxed ten defect structures with PBEsol, and then, with r²SCAN, the best at each charge that the defect held. A relaxation stops, often at its first step in the second functional, once it is predicted to gain under 4 meV more in the first or 8 meV in the second, and that gain is counted. One that runs out of steps may have up to 50 meV left. The size correction (after Kumagai and Oba) uses a static permittivity of 7.8 to 9.4 by axis. Of three sites it is on the one that is lowest at a charge of +1, by 0.35 and 1.41 eV in PBEsol. Its other charges were started only there, and on another site its levels may differ. Of the twelve sites that O has, only three were calculated.", "VASP then ran HSE06 on three of the defect's structures and on the perfect cell, with the atoms held. Those are the states that were stable in r²SCAN or might become so, and the hybrid hasn't tested any other charge. The valence-band top is the perfect cell's highest level, moved by r²SCAN's step from its k-point to the true top, and the gap of 4.7 eV is HSE06's by our DFT code.", "Its levels in HSE06 aren't settled, since not every run finished soundly.", "Counting from the valence-band top, the study from r²SCAN's energies, in the same gap, has (+1/0) at 3.05 eV.", "These further numbers aren't settled. By HSE06's own states, at +1 and 0, (+1/0) lies 2.09 eV below the conduction-band bottom."]}, "run_times": {"this_property": ["Our DFT code, r²SCAN single point (36 atoms, 24 k-points): 8 s on 16 vCPUs (AMD EPYC).", "Our DFT code, HSE06 single point with band energies (36 atoms, 12 k-points, bands at 4 k-points): 3.2 min on 16 vCPUs (AMD EPYC).", "Our DFT code, r²SCAN single point with band energies (36 atoms, 60 k-points, bands at 4 k-points): 13 s on 16 vCPUs (AMD EPYC).", "Our DFT code, r²SCAN DFPT Γ-point phonons, permittivity and Born charges with their ground state (36 atoms, 24 k-points, further k-points of its own for the field's response): 1.7 min on 16 vCPUs (AMD EPYC).", "pydefect, finite-size charge corrections, 11 runs: 2 s each on 4 vCPUs, summing to 22 s.", "Its runs, timed or not, include those on the perfect crystal, and the semilocal search for the defect's structures."]}}